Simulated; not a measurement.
{"formula": "HfRhPdZn", "space_group": "I-4m2", "property": "plasma frequency and Fermi velocity", "method": {"name": "r²SCAN", "program": "The DFT code and BoltzTraP2 26.3.1", "known_error": "In our tests on 28 metals, its plasma frequencies missed the measured ones by 13% in the median and were mostly too high, most of all in the magnets Fe and FeSn, at 1.7 and 2.6 times the measured."}, "notes": ["BoltzTraP2 interpolated the bands from 301 irreducible k-points. The sums over the Fermi surface are at 300 K, without spin–orbit coupling. The plasma frequency is Drude's, unscreened. All electrons are taken to have one mean free path λ, which isn't calculated. Correlations that make electrons heavier are left out."], "values": {"plasma_frequency_eV": 5.02, "rms_fermi_velocity_1e5_m_per_s": 7.2, "resistivity_times_mean_free_path_1e-16_ohm_m2": 14.3, "lowest_plasma_frequency_eV": 2.89, "highest_plasma_frequency_eV": 7.68, "resistivity_times_mean_free_path_along_best_axis_1e-16_ohm_m2": 6.12, "resistivity_times_mean_free_path_along_worst_axis_1e-16_ohm_m2": 43.0}, "structure": {"cell": {"a": 4.149, "c": 7.182}, "sites": [["Hf", "2a", 0, 0, 0], ["Rh", "2c", 0, 0.5, 0.25], ["Pd", "2d", 0, 0.5, 0.75], ["Zn", "2b", 0, 0, 0.5]], "relaxed_in": "r²SCAN", "starting_structure": "a calculated one from the Alexandria database"}, "ground_state": {"method": "r²SCAN", "program": "dft", "energy_above_hull_meV_per_atom": 12, "magnetic_order": "none"}, "notes_on_the_results": {"notes": ["The plasma frequency is 2.89 eV in the ab plane and 7.68 along c, with a root mean square of 5.02. On their own k-mesh, these sums have 0.29 states per eV and atom at the Fermi level.", "The resistivity times λ is 43.0 × 10⁻¹⁶ Ω m² in the ab plane and 6.12 along c, with a harmonic mean of 14.3."]}, "run_times": {"this_property": ["r²SCAN single point with band energies, 3 runs (4 atoms, 800 k-points): from 13 s (bands at 114 k-points) to 24 s (bands at 320 k-points) on 4 vCPUs (AMD EPYC), summing to 61 s.", "BoltzTraP2, band interpolation and Boltzmann transport, 2 runs (4 atoms, 3 bands): 7 s (301 irreducible k-points) and 8 s (114 irreducible k-points) on 4 vCPUs (AMD EPYC).", "Together these used 5.1 vCPU-minutes."]}}